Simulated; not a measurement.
{"formula": "MnO", "space_group": "Fm-3m", "property": "magnetic ground state among collinear orders", "method": {"name": "r²SCAN+U (U = 1.7 eV on Mn)", "program": "dft", "known_error": "On oxides and halides with a U in our tests, it told rightly whether a magnet has a net moment or is an antiferromagnet in 158 of 184, missed measured ordered moments by 0.3 μB on average, and gave an order to 10 of 11 that really have none."}, "notes": ["The moments are spins alone, and a site's is that within a sphere whose radius is about 0.4 of its atom's shortest bond.", "In our tests on oxides of divalent Mn or Ni, the gap in r²SCAN with a U was mostly too narrow, by up to 1.8 eV."], "caution": "Some of these results are doubtful; see the notes after them.", "structure": {"cell": {"a": 4.442}, "sites": [["Mn", "4a", 0, 0, 0], ["O", "4b", 0.5, 0.5, 0.5]], "relaxed_in": "r²SCAN+U (U = 1.7 eV on Mn)", "starting_structure": "a measured one from the Crystallography Open Database"}, "values": {"magnetic_order": "antiferromagnetic", "kind_of_order_is_decided_in_this_method": true, "net_moment_μB_per_formula_unit": 0.0, "site_moments_μB": {"Mn": [4.25, -4.25]}, "list_of_orders": [{"order": "the ground state's order (spins opposed in half of the Mn–Mn pairs at 3.16 Å and all at 4.47 Å)", "energy_meV_per_magnetic_atom": -65}, {"order": "spins opposed in 2/3 of the Mn–Mn pairs at 3.16 Å and 1/3 at 4.47 Å", "energy_meV_per_magnetic_atom": -51}, {"order": "spins opposed in 1/4 of the Mn–Mn pairs at 3.16 Å and half at 4.47 Å", "energy_meV_per_magnetic_atom": -36}, {"order": "spins opposed in 2/3 of the Mn–Mn pairs at 3.16 Å and none at 4.47 Å", "energy_meV_per_magnetic_atom": -35}, {"order": "parallel spins", "energy_meV_per_magnetic_atom": 0}]}, "measured": ["The measured magnetic order is antiferromagnetic, in ferromagnetic (111) sheets, each antiparallel to the next, at 5 K, by neutron diffraction, on a powder (Frandsen and Billinge, arXiv:1410.6377, 2014).", "The measured ordered moment of its Mn atoms is 4.61 μB, at 2 K, by neutron diffraction, on a powder (Pomjakushin, Acta Crystallographica Section B: Structural Science, Crystal Engineering and Materials, 2024).", "A real order can be non-collinear, or repeat over a longer distance than any of the few arrangements that are calculated.", "An ordered moment that is measured by neutrons includes the orbital part, and in an antiferromagnet is lowered by zero-point fluctuations of the spins, while a calculated one is the spin within a sphere."], "ground_state": {"method": "r²SCAN+U", "program": "dft", "energy_above_hull_meV_per_atom": 0}, "notes_on_the_results": {"notes": ["By their coarse meshes of k-points, the list's energies can be several meV off.", "The lowest calculated mixture of competing phases rests on the fitted energy of Mn, with which that metal's compounds are usually off by 0.1 eV for each of its atoms, and seldom by over 0.3. Alloys and other metal-rich compounds of Mn are left out in r²SCAN+U, and one of them might lower the mixture.", "Spins are opposed in half of the Mn–Mn pairs at 3.14 Å and in all at 4.44 Å. The spins form alternating (111) layers, 2.6 Å apart. The pairs that O bridges at over 140° are Mn–O–Mn at 4.44 Å (180°), all opposed.", "This is the lowest state found from six collinear starts. The list's distances and energies, per Mn, are from rougher runs with fewer k-points, on the structure relaxed from parallel spins. With the two compared states relaxed and with the full k-points, this state lies 71 meV per Mn below parallel spins. The list leaves out further states, from −33 up.", "In its magnetic order, a distortion strains the crystal by up to 1.4%, which is averaged out in the structure that is given."]}}